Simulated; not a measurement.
{"reaction": "BiH2(SiH3) → BiH + SiH4", "what": "Reductive elimination of H–SiH3 from dihydrido(silyl)bismuth, in the gas", "ligands": {"SiH3": "silyl"}, "about": "Each species is calculated as one uncharged molecule in vacuum, in its lowest form found, whatever its form in a real solid, liquid or vapour. Molecules are chosen to fill series, and some have never been made.", "series": ["Reductive elimination of H–SiH3 from MH2(SiH3), in the gas", "Reductive elimination of H–X from BiH2X, in the gas"], "method": {"program": "The DFT code, in Gaussian basis sets, with all electrons and scalar relativity (X2C).", "structures": "Shapes, conformers and spins were searched with the learned potential OrbMol-v2. The lowest few of each spin were then relaxed in PBE0-D3(BJ), which also gave the harmonic vibrations. That used x2c-TZVPPall on C and H, and the energies' basis on other atoms.", "energies": "Single points on those structures, each with a search for lower electronic states, in x2c-TZVPPall (quadruple zeta from K on) with added diffuse functions, and with no counterpoise correction. Open shells are unrestricted, and so is a singlet where that lowers it. Each species has the spin that is lowest in ωB97M-V, which is the main method. ωB97M(2) is a double hybrid.", "CCSD(T)": "On restricted Hartree–Fock orbitals, in x2c-TZVPPall, plus MP2's change on going to x2c-QZVPPall with added diffuse functions. Hf to Hg instead have cc-pwCVTZ-PP and cc-pwCVQZ-PP, with core potentials. The valence is correlated, with any shells just under it, and the rest is frozen. It isn't extrapolated to a complete basis.", "thermal_terms": "An ideal gas at 1 bar, of rigid rotors with PBE0-D3(BJ)'s unscaled harmonic vibrations. The entropy of modes under about 100 cm⁻¹ is damped by Grimme's formula. Only one conformer counts, so entropies and free energies of floppy molecules are rough. All the methods share these terms, and the spin–orbit shift.", "charges_and_bond_orders": "Intrinsic charges and spin populations come from the DFT code's own form of intrinsic atomic orbitals, and bond orders are Wiberg–Mayer indices in similar orbitals.", "spin_orbit_coupling": "Its shift is that of self-consistent two-component PBE0, in a triple-zeta basis with spin–orbit core potentials on heavy atoms. A light degenerate radical has its first-order lowering instead, and a free F, Cl or Br atom has its hydride's shift plus that lowering (an atom's from the DFT code's built-in PBE atom)."}, "check_against_measurements": "This reaction counts as unchecked, as the check had too few cases like it. On 16 measured enthalpies of reductive elimination (of H2, CH4, SiH4 or a halogen, mostly from groups 13 and 14), ωB97M-V is off by a mean of 11 kJ/mol (3.7%), and passes the marks that were set beforehand.", "check_of_the_search": "Of 139 random reactions that were searched again, with 2.5 times the effort and other random starts, 0 of 263 species and 2 of 32 saddles came out over 4 kJ/mol lower. The largest fall in a barrier was 41 kJ/mol (13%). The reaction enthalpies moved by a mean of 0.1 kJ/mol (0.04%). That leaves out 1 whose repeat hadn't ended.", "doubts": ["BiH has a degenerate ground state, whose spin–orbit lowering (about 30 kJ/mol to first order) is treated only roughly, and may be missed in part or wholly. Every method shares that error."], "products_less_reactants": {"enthalpy_at_298_K_kJ_per_mol": {"ωB97M-V": 36.7, "PBE0-D3(BJ)": 51.5, "r²SCAN-D4": 39.3, "ωB97M(2)": 38.5, "CCSD(T)": 35.7}, "agreement": "The 5 values agree on its sign. They span 16 kJ/mol, or 43% of ωB97M-V's.", "its_parts_kJ_per_mol": {"ωB97M-V electronic energy": 80.7, "spin–orbit shift": -42.8, "PBE0-D3(BJ) zero-point energy": -4.2, "heating to 298 K": 3.0}, "PBE0-D3(BJ)_entropy_at_298_K_J_per_mol_K": 104, "ωB97M-V_Gibbs_energy_at_1_bar_kJ_per_mol": {"298 K": 6, "500 K": -15, "700 K": -35}, "D3(BJ)_dispersion's_part_of_PBE0's_value_kJ_per_mol": 7.3}, "barrier": {"path": "One step, in the reactant's spin, in which a hydrogen moves from the centre to the ligand, which leaves. No other mechanism was searched, and one may be faster. No saddle in the product's spin was searched, nor the crossing to it, so the real rate may be higher or lower by powers of ten.", "no_result": "The learned potential OrbMol-v2 found a saddle point, but neither PBE0-D3(BJ) nor ωB97M-V gave one from it that joins these reactants and products. That doesn't show that there is none."}, "species": [{"species": "BiH2(SiH3)", "name": "dihydrido(silyl)bismuth", "formula": "H5BiSi", "spin": "singlet", "starts_relaxed": {"by the learned potential": 24, "by DFT, until clearly higher": 3}, "in_PBE0-D3(BJ)": {"bonds_to_the_centre": [{"ligand": "H", "count": 2, "distances_Å": {"Bi–H": 1.786}, "bond_order": 0.98, "relaxed_force_constant_N_per_m": 197, "ligand's_intrinsic_charge_e": -0.09}, {"ligand": "SiH3", "count": 1, "distances_Å": {"Bi–Si": 2.657}, "bond_order": 1.01, "relaxed_force_constant_N_per_m": 125, "ligand's_intrinsic_charge_e": -0.01}], "angles_degrees": {"H–Bi–H": [90], "H–Bi–Si": [90]}, "centre's_charge_e": {"intrinsic": 0.19, "Bader": 0.54}, "dipole_moment_D": 0.87, "highest_filled_level_eV": -7.28, "orbital_gap_eV": 6.6, "zero_point_energy_kJ_per_mol": 96.3, "entropy_at_298_K_J_per_mol_K": 315, "strongest_harmonic_infrared_bands_[cm⁻¹,km/mol]": [[852, 363], [1827, 379], [2203, 89], [2217, 91], [2228, 78]], "atoms_Å": "Bi 0.000 0.000 0.000; H -0.308 -1.719 0.370; H -1.694 0.204 -0.528; Si -0.711 0.645 2.477; H -0.925 2.115 2.555; H 0.392 0.286 3.407; H -1.951 -0.045 2.911"}}, {"species": "BiH", "name": "bismuth monohydride", "formula": "HBi", "spin": "triplet", "⟨S²⟩_in_ωB97M-V": 2.005, "spins_tried": ["singlet", "triplet"], "starts_relaxed": {"by the learned potential": 18, "by DFT, until clearly higher": 2}, "in_PBE0-D3(BJ)": {"bonds_to_the_centre": [{"ligand": "H", "count": 1, "distances_Å": {"Bi–H": 1.792}, "bond_order": 0.99, "relaxed_force_constant_N_per_m": 194, "ligand's_intrinsic_charge_e": -0.09}], "centre's_charge_e": {"intrinsic": 0.09, "Bader": 0.29}, "centre's_intrinsic_spin_population": 2.06, "dipole_moment_D": 0.66, "highest_filled_level_eV": -6.15, "orbital_gap_eV": 3.42, "zero_point_energy_kJ_per_mol": 10.8, "entropy_at_298_K_J_per_mol_K": 214, "strongest_harmonic_infrared_bands_[cm⁻¹,km/mol]": [[1811, 232]], "atoms_Å": "Bi 0.000 0.000 0.000; H -0.210 0.771 1.604"}}, {"species": "SiH4", "name": "silane", "formula": "H4Si", "smiles": "[SiH4]", "spin": "singlet"}], "run_times": ["search over shapes, conformers and spins, with the learned potential OrbMol-v2, 3 runs (2 to 7 atoms): 10 to 29 s each on 4 vCPUs (AMD EPYC).", "PBE0-D3(BJ) relaxations and vibrations, in the DFT code, 3 runs (2 to 7 atoms): 10 to 192 s each on 4 vCPUs (AMD EPYC).", "single points in four functionals, with PBE0's charges and bond orders, in the DFT code, 3 runs (2 to 7 atoms): 12 to 65 s each on 4 vCPUs (AMD EPYC).", "PBE0 single points without and with spin–orbit coupling, in the DFT code, 3 runs (2 to 7 atoms): 2 to 5 s each on 4 vCPUs (AMD EPYC).", "CCSD(T) in a triple-zeta basis, and MP2 in a quadruple-zeta one, in the DFT code (7 atoms): 11 s on 8 vCPUs (AMD EPYC).", "CCSD(T) in a triple-zeta basis, and MP2 in a quadruple-zeta one, in the DFT code, 2 runs (2 to 5 atoms): 5 to 8 s each on 4 vCPUs (AMD EPYC).", "search for the saddle point, with the learned potential OrbMol-v2 (7 atoms): 99 s on 4 vCPUs (AMD EPYC).", "PBE0-D3(BJ) saddle search and vibrations, in the DFT code (7 atoms): 1,857 s on 4 vCPUs (AMD EPYC).", "ωB97M-V saddle search, relaxations and vibrations, in the DFT code (7 atoms): 235 s on 8 vCPUs (AMD EPYC)."]}